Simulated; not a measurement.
{"formula": "Gd2V2O7", "space_group": "C2", "property": "band gap and magnetic moments under pressure", "method": {"name": "r²SCAN+U (U = 1 eV on V), from cells of slightly less and more volume with the shape and atoms relaxed, at 0 K", "program": "dft", "known_error": "In our tests of r²SCAN on nine mostly stiff crystals without moments, the gap's dE/d ln V was on average 1.0 eV from the measured one and its dE/dP 7 meV per GPa, though a soft crystal's error per GPa can be many times that, and those tests say nothing of a magnet's slopes."}, "notes": ["The remaining notes are on the crystal's structure and ground state.", "The crystal's structure is within 0.1 Å of space group C2/m.", "In our tests on oxides, the gap in r²SCAN with a U missed measured ones by 0.5 eV on average, and was about as often too wide as too narrow.", "r²SCAN+U can choose the wrong magnetic order, or give one to a crystal that really has none.", "With a U, an order of the d orbitals can distort a crystal far more than it really does."], "caution": "Some of these results are doubtful; see the notes after them.", "values": {"gap_slope_with_pressure_meV_per_GPa": null, "gap_slope_with_log_volume_eV": null, "least_direct_gap_slope_with_log_volume_eV": -1.15, "log_moment_slope_with_log_volume": 0.06, "hydrostatic_bulk_modulus_GPa": 118}, "structure": {"cell": {"a": 6.91, "b": 9.417, "c": 5.131, "beta": 101.19}, "sites": [["Gd", "2a", 0, 0, 0], ["Gd", "2a", 0, 0.3843, 0], ["V", "4c", 0.236, 0.6909, 0.4077], ["O", "2b", 0, 0.6897, 0.5], ["O", "4c", 0.0931, 0.1941, 0.2782], ["O", "4c", 0.2339, 0.5359, 0.2084], ["O", "4c", 0.236, 0.8526, 0.2179]], "relaxed_in": "r²SCAN+U (U = 1 eV on V)", "starting_structure": "a calculated one from the Alexandria database"}, "ground_state": {"method": "r²SCAN+U", "program": "dft", "energy_above_hull_meV_per_atom": 114, "band_gap_eV": 0.75, "magnetic_order": "ferrimagnetic", "kind_of_order_is_decided_in_this_method": false}, "notes_on_the_results": {"notes": ["With 2% less and more volume (steps of 0.02 in ln V), and the shape and atoms relaxed, in the same magnetic order, the pressure changes by +2.39 and −2.32 GPa, which is a bulk modulus of 118 GPa. Each 1% of volume changes a by 0.24%, b by 0.48% and c by 0.35%, and the angles too.", "The r²SCAN+U gap changes by +3 meV when squeezed and by −20 meV when stretched. Those make no single slope, as the bottom of the conduction bands moves to another k-point when squeezed. The squeezed side alone gives a dE/d ln V of −0.16 eV and the stretched side −0.99, and neither counts as a result.", "The least direct gap changes by +25 meV when squeezed and by −21 meV when stretched, so its dE/d ln V is −1.15 eV and its dE/dP is 9.7 meV per GPa.", "The integral of the spin density's size, which is 1.50 μB per atom, changes by −0.11% when squeezed and by +0.11% when stretched, so d ln m/d ln V is 0.06. The net moment doesn't change.", "Its elastic constants didn't settle whether the structure is mechanically stable, and these results are for it with its symmetry kept.", "The remaining notes are on the crystal's structure and ground state.", "The crystal's relaxation began in space group C2/m with 11 atoms in the primitive cell, and didn't keep that symmetry.", "Another structure of this formula, one from the Materials Project in space group Fd-3m, lies 53 meV per atom below the crystal.", "The magnetic order is undecided, since the lowest states are too close to rank with confidence.", "The gap depends on the order: in r²SCAN+U and on the same k-points, another state, with opposed spins and no net moment, has a gap that is 0.16 eV wider."]}, "run_times": {"this_property": ["r²SCAN+U relaxation in a fixed cell, 9 runs (11 atoms, 240 k-points, spin-polarised): from 40 s (4 steps) to 1.7 min (6 steps) on 16 vCPUs (AMD EPYC), summing to 8.9 min.", "r²SCAN+U single point with band energies, 3 runs (11 atoms, 240 k-points, spin-polarised): from 23 s to 26 s (both of those: bands at 70 k-points) on 16 vCPUs (AMD EPYC), summing to 73 s.", "Together these used 2.7 vCPU-hours."]}}